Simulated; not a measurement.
{"formula": "URh2Ge2", "space_group": "I4/mmm", "property": "surface energy and work function", "of": {"face": "(1 0 3)", "termination": "Rh, with Ge at 0.30 Å beneath it as cut"}, "method": {"name": "r²SCAN on a slab", "program": "dft", "known_error": "In our r²SCAN tests on four faces of Fe and Ni, work functions were 0.25 to 1.0 eV too low, and Fe's mean surface energy matched measurement; other magnets' are untested."}, "notes": ["The slab was started in the crystal's magnetic order, and no other was tried at the face.", "Its f electrons can settle in other orbitals than the crystal's, which isn't checked directly. In our tests that moved a metal's surface energy by about 0.1 J/m², and made an oxide's far too high.", "The surface stress is rough: in our test on one face of a metal, it went from 0.8 to 1.9 N/m with the mesh and the thickness.", "The moments are sizes, for each element's outermost atoms, however deep those lie. Each is within a sphere whose radius is about 0.4 of its atom's shortest bond, so a change in that bond at the face changes the value by that alone.", "The cut breaks 17.9 U–Rh (3.30 Å), 11.9 U–Ge (3.19 Å), 6.0 Rh–Ge (2.46 Å), 6.0 Rh–Rh (2.93 to 2.94 Å) and 3.0 Ge–Ge (2.49 Å) bonds per nm², for the two new faces together.", "The slab is bare and stoichiometric. A learned potential (PET-OMat) chose its cut and starting positions, from which r²SCAN relaxed it. A reconstruction may have been missed, and no other thickness was tried.", "The values leave out spin–orbit coupling.", "The remaining notes are on the crystal's structure and ground state.", "A partly filled 5f shell has several states in r²SCAN, and a calculation can end in one that is up to 0.1 eV per atom above the lowest, with another gap and another ranking of the magnetic orders. In our tests, r²SCAN's volumes for metals with moments on uranium ran from 4% too small to 7% too large.", "DFT can miss strong correlation in the 5f bands of uranium, so the real states at the Fermi level may be quite different.", "r²SCAN can give a metal moments that are too large, or that the real one lacks, and can choose the wrong order."], "caution": "Some of these results are doubtful; see the notes after them.", "values": {"surface_energy_J_per_m2": 1.13, "work_function_eV": 4.11, "tensile_surface_stress_averaged_over_directions_N_per_m": -0.4, "outer_atoms_move_out_from_slab_middle_A": {"Rh": -0.68}, "moment_within_spheres_of_topmost_atoms_μB": {"U": 2.36}, "their_moment_within_spheres_in_the_crystal_μB": {"U": 2.49}}, "structure": {"cell": {"a": 4.153, "c": 10.256}, "sites": [["U", "2a", 0, 0, 0], ["Rh", "4d", 0, 0.5, 0.25], ["Ge", "4e", 0, 0, 0.3785]], "relaxed_in": "r²SCAN", "starting_structure": "a calculated one from the Materials Project", "slab": {"atoms": 40, "thickness_A": 10.6, "surface_cell": {"a": 8.31, "b": 8.33, "gamma": 75.5}}}, "ground_state": {"method": "r²SCAN", "program": "dft", "energy_above_hull_meV_per_atom": 0, "magnetic_order": "antiferromagnetic"}, "notes_on_the_results": {"notes": ["Those differ slightly, which adds to the error of any difference between the runs, and can by itself fail a check.", "Relaxing forms new U–Rh bonds of 2.50 Å in place of severed ones.", "The remaining notes are on the crystal's structure and ground state.", "The ground state's moments on uranium are the spins alone, without the orbital moments that spin–orbit coupling brings. The real moments on uranium, and their order, may be quite different, and in many such metals they vanish."]}, "run_times": {"this_property": ["The learned potential PET-OMat, first guess at the structure, which DFT may not use (10 atoms): 9 s on 4 vCPUs (Intel Xeon).", "The learned potential PET-OMat, screening and relaxations of candidate slabs, 3 runs (at most 96 atoms): from 44 s (1 face) to 3.9 min (12 faces) on 16 vCPUs (AMD EPYC), summing to 5.7 min.", "r²SCAN relaxation in a fixed cell, 3 runs (spin-polarised, cell with vacuum): from 4.3 min (30 atoms, 35 k-points, 7 steps) to 23 min (60 atoms, 20 k-points, 7 steps) on 16 vCPUs, summing to 36 min.", "r²SCAN single point, 6 runs (spin-polarised): from 2.1 min (40 atoms, 49 k-points, cell with vacuum) to 26 min (60 atoms, 35 k-points, cell with vacuum) on 16 vCPUs, summing to 45 min.", "r²SCAN relaxation in a fixed cell, 2 runs (spin-polarised, cell with vacuum): 13 min (20 atoms, 49 k-points, 4 steps) and 70 min (40 atoms, 25 k-points, 5 steps) on 16 vCPUs (Intel Xeon).", "r²SCAN single point, 4 runs (spin-polarised): from 3.6 min (20 atoms, 637 k-points) to 23 min (40 atoms, 49 k-points, cell with vacuum) on 16 vCPUs, summing to 40 min.", "Together these used 56 vCPU-hours.", "These runs were for 5 cuts of its faces together."]}}